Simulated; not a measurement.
{"formula": "Cu3BrF4", "space_group": "C2/c", "property": "magnetic ground state among collinear orders", "method": {"name": "r²SCAN", "program": "dft", "known_error": "On oxides and halides that come out as metals without a U in our tests, it told rightly whether a magnet has a net moment or is an antiferromagnet in 25 of 44, and gave moments to 32 of 38 that have no magnetic order. Its competing phases and elements may have used any of our builds. Put on one zero, their energies agreed within 0.13 meV per atom in nine of ten, but about one magnetic run in fifty ended in another state."}, "notes": ["The moments are spins alone, and a site's is that within a sphere whose radius is about 0.4 of its atom's shortest bond.", "A label such as Cu1 counts that element's sites, in the structure's order.", "r²SCAN binds monovalent Cu in halides too weakly against divalent Cu and the metal, by 0.3 to 0.5 eV for each Cu atom in our tests against measurement. So it makes the real CuCl, CuBr and CuI unstable, and halides with less Cu too stable.", "Without a U, r²SCAN can turn an insulating oxide or halide with moments into a metal.", "r²SCAN can give a metal moments that are too large, or that the real one lacks, and can choose the wrong order."], "caution": "Some of these results are doubtful; see the notes after them.", "structure": {"cell": {"a": 12.36, "b": 5.062, "c": 7.385, "beta": 104.66}, "sites": [["Cu", "4a", 0, 0, 0], ["Cu", "8f", 0.2043, 0.4976, 0.3887], ["Br", "4e", 0, 0.6946, 0.25], ["F", "8f", 0.1344, 0.1862, 0.4595], ["F", "8f", 0.2145, 0.3177, 0.1473]], "relaxed_in": "r²SCAN", "starting_structure": "a calculated one from the Alexandria database"}, "values": {"magnetic_order": "ferromagnetic", "kind_of_order_is_decided_in_this_method": true, "net_moment_μB_per_formula_unit": 2.0, "magnetisation_T": 0.21, "site_moments_μB": {"Cu1": 0.39, "Cu2": 0.59, "Br": 0.08, "F1": 0.08, "F2": 0.09}, "spin_polarisation_at_fermi_level_percent": -100, "whole_band_gap_of_the_insulating_spin_eV": 2.77, "list_of_orders": [{"order": "parallel spins", "energy_meV_per_magnetic_atom": 0}, {"order": "spins opposed in all of the Cu2–Cu2 pairs at 3.05 Å, all of the Cu1–Cu2 pairs at 3.54 Å, all of the Cu2–Cu2 pairs at 3.61 Å, none of the Cu1–Cu2 pairs at 3.80 Å and none of the Cu2–Cu2 pairs at 4.95 Å", "energy_meV_per_magnetic_atom": 12.4}, {"order": "spins opposed in all of the Cu2–Cu2 pairs at 3.05 Å, all of the Cu1–Cu2 pairs at 3.54 Å, none of the Cu2–Cu2 pairs at 3.61 Å, none of the Cu1–Cu2 pairs at 3.80 Å and all of the Cu2–Cu2 pairs at 4.95 Å", "energy_meV_per_magnetic_atom": 13.3}, {"order": "spins opposed in none of the Cu2–Cu2 pairs at 3.05 Å, all of the Cu1–Cu2 pairs at 3.54 Å, none of the Cu2–Cu2 pairs at 3.61 Å, all of the Cu1–Cu2 pairs at 3.80 Å and none of the Cu2–Cu2 pairs at 4.95 Å", "energy_meV_per_magnetic_atom": 35}]}, "ground_state": {"method": "r²SCAN", "program": "dft", "energy_above_hull_meV_per_atom": 57}, "notes_on_the_results": {"notes": ["By their coarse meshes of k-points, the list's energies can be several meV off.", "The polarisation is averaged over about 0.1 eV, and is negative since it favours the minority spin.", "The pairs that F bridges at over 140° are Cu–F–Cu at 3.80 Å (151°).", "This is the lowest state found from 14 collinear starts. The list's distances and energies, per Cu, are from rougher runs with fewer k-points, on the structure relaxed from parallel spins. With the two compared states relaxed and with the full k-points, the best other state lies 11.4 meV per Cu higher. The list leaves out further states, from +16.5 up.", "It is a half-metal, with its gap in the majority spin."]}}